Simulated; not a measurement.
{"formula": "Ag3Au2Sn", "space_group": "Fddd", "property": "optical response and colour of a metal", "method": {"name": "r²SCAN", "program": "dft", "known_error": "In our tests on 21 metals, its reflectance near 633 nm missed the measured one by 4 percentage points in the median, but by 19 to 28 in copper, TiN and AuAl₂, and in an earlier test by 38 in VN."}, "notes": ["The spectrum is that of independent particles, without local fields or spin–orbit coupling. The free electrons' damping isn't calculated, but taken as 0.1 eV. The transitions between bands are smeared by 0.1 eV, and their lifetimes, which would smooth peaks and dips, are left out.", "A reflectance is a flat surface's at normal incidence, and the colour is that of its mirror reflection in daylight. They and ε are means over polarisations. The film is free-standing and has that mean ε, and the sunlight is AM1.5G. The sphere is far smaller than the wavelength, and a value for a range is a mean over photon energy.", "r²SCAN puts the filled d bands of Ag and Au too high, so any transitions from them begin too low, in a true metal by some tenths of an eV.", "The lowest plasmon is taken as the first energy at which ε₁ rises through zero with an ε₂ under 2, or under 5 if that zero is sharp."], "values": {"unscreened_plasma_energy_of_free_electrons_eV": 6.34, "least_unscreened_plasma_energy_over_polarisations_eV": 5.89, "polarisation_of_plasmon_and_onset": "along b", "lowest_plasmon_eV": null, "interband_onset_eV": null, "reflectance_percent": {"450 nm": 66, "550 nm": 70, "633 nm": 73, "650 nm": 74}, "permittivity_at_633_nm": {"ε1": -15, "ε2": 14}, "interband_ε2": {"0.5 eV": 111, "0.75 eV": 69, "1 eV": 39, "1.25 eV": 26, "1.5 eV": 17, "2 eV": 13, "3 eV": 6.7, "5 eV": 4.4}, "plasmonic_quality_−ε1/ε2_at_633_nm": 1.1, "colour_CIELAB": {"L*": 87, "a*": 1, "b*": 4, "C*": 4}, "sunlight_absorbed_by_an_opaque_piece_percent": 23, "daylight_through_a_10_nm_film_percent": 29, "width_of_hyperbolic_range_eV": 0.0, "absorption_of_a_small_sphere_in_water_um2_per_um3": {"400 to 700 nm": 20, "700 to 1350 nm": 2.6}, "mean_interband_ε2_from_800_to_2500_nm": 47}, "structure": {"origin_choice": 2, "cell": {"a": 5.979, "b": 8.12, "c": 18.079}, "sites": [["Ag", "8a", 0.125, 0.125, 0.125], ["Ag", "16g", 0.125, 0.125, 0.4589], ["Au", "16g", 0.125, 0.125, 0.292], ["Sn", "8b", 0.125, 0.125, 0.625]], "relaxed_in": "r²SCAN", "starting_structure": "a calculated one from the Alexandria database"}, "ground_state": {"method": "r²SCAN", "program": "dft", "energy_above_hull_meV_per_atom": 49, "magnetic_order": "none"}, "notes_on_the_results": {"notes": ["The free electrons' plasma energy is 6.34 eV (6.4 along a, 6.7 along b and 5.9 along c). The plasmon is given for light polarised along b, where the crystal conducts best. That polarisation's ε₁ first rises through zero at 8.22 eV, but with an ε₂ of 2.4 that is too damped to count as a plasmon. With such a loss a zero counts only if its width is under a fifth of its energy, and this one's width is 7.24 eV. That polarisation has no plasmon up to 22 eV.", "For light polarised along b, the ε₂ of the transitions between bands is already over 1 at 0.3 eV, the lowest energy that is looked at, so no onset is given.", "At 633 nm, depending on the polarisation, it reflects 70% along a, 74% along b and 75% along c, a contrast of 5 points.", "The absorption of a small sphere of it in water has no strong, clear peak between 0.5 and 5 eV, but rises to 96 μm² per μm³ by 5 eV. The sphere's plasmon needs ε₁ near −3.5 and a small ε₂."]}, "run_times": {"this_property": ["r²SCAN single point with independent-particle optics (12 atoms, 288 k-points, 144-point k-mesh for the optics, 177 bands, k·p interpolation between the k-points): 2.5 min on 4 vCPUs (Intel Xeon)."]}}